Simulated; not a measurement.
{"formula": "Pt3AuBi8", "space_group": "R-3", "property": "relaxed structure and formation energy", "method": {"name": "r²SCAN+rVV10", "program": "dft"}, "notes": ["A learned potential took the relaxation's first steps, and DFT finished it. No distortion of lower symmetry was looked for, except any that an order of spins or orbitals brings, so the crystal may be unstable against one.", "The values with spin–orbit coupling rest on a further run, with no atom moved. All the others leave it out. In our tests on four compounds of Pb, formation energies lay 0.12 eV per atom below measured enthalpies on average without the coupling, and 0.03 below with it.", "The hull is built from a list of measured and predicted phases of these elements, in the same method. Most of those were relaxed by a learned potential and then loosely by DFT, which in a few left the potential's cell as it was.", "In our tests the cohesive energies of 22 transition metals missed by 0.4 eV per atom on average, and a compound carries its elements' errors in proportion.", "Without spin–orbit coupling, which lowers free atoms of Tl, Pb, Bi and Po, the cohesive energy is too high.", "The states at the Fermi level are averaged over about 0.1 eV.", "A label such as Bi1 counts that element's sites, in the structure's order.", "The formation energy is relative to fcc Pt, fcc Au and rhombohedral Bi.", "Our list of phases has no other structure of this formula, so none was compared."], "structure": {"cell": {"a": 9.603, "c": 11.746}, "sites": [["Pt", "9d", 0.5, 0, 0.5], ["Au", "3b", 0, 0, 0.5], ["Bi", "6c", 0, 0, 0.1291], ["Bi", "18f", 0.0058, 0.259, 0.6259]], "relaxed_in": "r²SCAN+rVV10", "before_relaxation": {"source": "a calculated one, made by putting other elements into a structure from the Materials Project or the Crystallography Open Database and relaxing it with the learned potential PET-OMat", "space_group": "R-3", "cell": {"a": 9.727, "c": 11.936}, "sites": [["Pt", "9d", 0.5, 0, 0.5], ["Au", "3b", 0, 0, 0.5], ["Bi", "6c", 0, 0, 0.1308], ["Bi", "18f", 0.0076, 0.261, 0.6263]]}}, "values": {"formation_energy_eV_per_atom": -0.2, "energy_above_hull_meV_per_atom": 7, "cohesive_energy_eV_per_atom": 3.75, "band_gap_eV": 0.0, "states_at_fermi_level_per_eV_per_atom": 0.34, "unenhanced_sommerfeld_coefficient_mJ_per_K2_per_mol_of_atoms": 0.8, "density_g_per_cm3": 13.03, "volume_Å3_per_atom": 26.06, "magnetic_order": "none", "formation_energy_with_spin_orbit_eV_per_atom": -0.137, "band_gap_with_spin_orbit_eV": 0.0, "states_at_fermi_level_with_spin_orbit_per_eV_per_atom": 0.37, "dimensions_of_bonding": 3, "is_polar": false, "nearest_neighbours_Å": {"Pt–Bi": 2.77, "Au–Bi": 2.87}, "neighbours": {"Pt": "6 Bi (2 at 2.77, 2 at 2.78 and 2 at 2.81 Å) [octahedron, angles 84 to 96°]", "Au": "6 Bi at 2.87 Å [octahedron, angles 84 to 96°]", "Bi1": "3 Pt at 2.81 Å and 1 Bi at 3.03 Å", "Bi2": "2 Pt at 2.77 and 2.78 Å, 1 Au at 2.87 Å and 1 Bi at 3.03 Å"}, "lowest_mixture_of_other_formulas": [{"formula": "PtBi2", "space_group": "Pbca", "share_of_atoms": 0.75, "formation_energy_eV_per_atom": -0.274, "structure_is_from": "the Materials Project"}, {"formula": "AuBi2", "space_group": "Pa-3", "share_of_atoms": 0.25, "formation_energy_eV_per_atom": -0.003, "structure_is_by_analogy": true}], "energy_above_that_mixture_meV_per_atom": 7}, "notes_on_the_results": {"notes": ["The relaxed crystal is itself among the listed phases, one built by analogy with a form of Pd₃AuSb₈.", "No lower state came from starting with parallel spins."], "on_the_method": {"known_error": "On compounds with a large volume per atom in our tests, it missed measured formation enthalpies by 0.06 eV per atom and volumes by 1.7% on average. Its competing phases and elements may have used any of our builds. Put on one zero, their energies agreed within 0.13 meV per atom in nine of ten, but about one magnetic run in fifty ended in another state."}}, "run_times": {"relaxation_and_ground_state": ["r²SCAN+rVV10 single point, 2 runs (12 atoms): 10 s (108 k-points, light settings) and 17 s (32 k-points, spin-polarised) on 4 vCPUs (AMD EPYC).", "r²SCAN+rVV10 single point, 3 runs (12 atoms): from 9 s (275 k-points) to 10 s (108 k-points, spin-polarised, light settings) on 16 vCPUs (AMD EPYC), summing to 28 s.", "r²SCAN+rVV10 relaxation (12 atoms, 128 k-points, 5 steps): 12 s on 16 vCPUs (AMD EPYC).", "r²SCAN+rVV10 single point with band energies (12 atoms, 128 k-points, bands at 136 k-points): 18 s on 16 vCPUs (AMD EPYC).", "r²SCAN+rVV10 single point with density of states (12 atoms, 54 k-points, 432-point k-mesh for the density of states): 11 s on 16 vCPUs (AMD EPYC).", "r²SCAN+rVV10+SOC single point with density of states (12 atoms, 54 k-points, 432-point k-mesh for the density of states): 27 s on 16 vCPUs (AMD EPYC).", "Together these used 27 vCPU-minutes."]}}